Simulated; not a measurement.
{"formula": "Hf5ZrZn6", "space_group": "Immm", "property": "optical response and colour of a metal", "method": {"name": "r²SCAN", "program": "dft", "known_error": "In our tests on 21 metals, its reflectance near 633 nm missed the measured one by 4 percentage points in the median, but by 19 to 28 in copper, TiN and AuAl₂, and in an earlier test by 38 in VN."}, "notes": ["The spectrum is that of independent particles, without local fields or spin–orbit coupling. The free electrons' damping isn't calculated, but taken as 0.1 eV. The transitions between bands are smeared by 0.1 eV, and their lifetimes, which would smooth peaks and dips, are left out.", "A reflectance is a flat surface's at normal incidence, and the colour is that of its mirror reflection in daylight. They and ε are means over polarisations. The film is free-standing and has that mean ε, and the sunlight is AM1.5G. The sphere is far smaller than the wavelength, and a value for a range is a mean over photon energy.", "The lowest plasmon is taken as the first energy at which ε₁ rises through zero with an ε₂ under 2, or under 5 if that zero is sharp. The strongest peak of energy loss can lie far higher. Over 8 eV ε₁ often grazes zero, so the plasmon can be many eV wide, and another zero could have counted. Its energy hasn't been tested against measurement."], "values": {"unscreened_plasma_energy_of_free_electrons_eV": 2.55, "least_unscreened_plasma_energy_over_polarisations_eV": 2.46, "polarisation_of_plasmon_and_onset": "none, as they are those of the mean ε", "lowest_plasmon_eV": 16.03, "interband_onset_eV": null, "reflectance_percent": {"450 nm": 56, "550 nm": 58, "633 nm": 55, "650 nm": 55}, "permittivity_at_633_nm": {"ε1": 6.5, "ε2": 27}, "interband_ε2": {"0.5 eV": 42, "0.75 eV": 37, "1 eV": 29, "1.25 eV": 24, "1.5 eV": 27, "2 eV": 27, "3 eV": 14, "5 eV": 7.4}, "colour_CIELAB": {"L*": 80, "a*": -2, "b*": 1, "C*": 2}, "sunlight_absorbed_by_an_opaque_piece_percent": 44, "daylight_through_a_10_nm_film_percent": 17, "width_of_hyperbolic_range_eV": 0.0, "absorption_of_a_small_sphere_in_water_um2_per_um3": {"400 to 700 nm": 13, "700 to 1350 nm": 4.0}, "mean_interband_ε2_from_800_to_2500_nm": 31}, "structure": {"cell": {"a": 4.648, "b": 6.571, "c": 13.944}, "sites": [["Hf", "2a", 0, 0, 0], ["Hf", "4i", 0, 0, 0.3347], ["Hf", "4j", 0.5, 0, 0.1672], ["Zr", "2d", 0.5, 0, 0.5], ["Zn", "4h", 0, 0.2553, 0.5], ["Zn", "8l", 0, 0.2474, 0.1679]], "relaxed_in": "r²SCAN", "starting_structure": "a calculated one from the Alexandria database"}, "ground_state": {"method": "r²SCAN", "program": "dft", "energy_above_hull_meV_per_atom": 17, "magnetic_order": "none"}, "notes_on_the_results": {"notes": ["The free electrons' plasma energy is 2.55 eV (2.6 along a, 2.6 along b and 2.5 along c). The mean ε₁ first rises through zero at 0.35 eV, but with an ε₂ of 58 that is too damped to count as a plasmon. The lowest zero that is sharp, or has little loss, is the plasmon at 16.03 eV.", "Up to 8 eV, the mean ε₂ of the transitions between bands has a local peak of 31 at 1.6 eV. It is already over 1 at 0.3 eV, the lowest energy that is looked at, so no onset is given. A clear window, in which it stays under 1 just above the plasmon, is looked for only where the plasmon lies under 5 eV.", "The absorption of a small sphere of it in water has no strong, clear peak between 0.5 and 5 eV, but rises to 70 μm² per μm³ by 5 eV. The sphere's plasmon needs ε₁ near −3.5 and a small ε₂."]}, "run_times": {"this_property": ["r²SCAN single point with independent-particle optics (12 atoms, 320 k-points, 160-point k-mesh for the optics, 201 bands, k·p interpolation between the k-points): 3.5 min on 4 vCPUs (AMD EPYC)."]}}